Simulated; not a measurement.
{"formula": "CaLaGa", "space_group": "Cmcm", "property": "orbital make-up of the electronic states", "method": {"name": "r²SCAN, with Löwdin's projections of the states", "program": "our DFT code", "known_error": "In our tests on 61 crystals, our DFT code and VASP agreed within 0.05 eV on a centre and 1 point on a share nine times in ten, but another choice of orbitals often changes a share by 10 to 60% of itself, and typically moves a centre by 0.1 eV, or by 0.3 for an early metal's d and 0.7 for a metal's p."}, "notes": ["Our DFT code projects the states on free atoms' orbitals, made orthogonal by Löwdin's method, and our own script averages over energy, so counts and shares are approximate.", "The remaining notes are on the crystal's structure and ground state.", "r²SCAN can give a metal moments that are too large, or that the real one lacks, and can choose the wrong order."], "values": {"filled_shells": null, "shares_at_the_fermi_level_percent": null}, "structure": {"cell": {"a": 4.551, "b": 20.404, "c": 4.261}, "sites": [["Ca", "4c", 0, 0.1949, 0.25], ["La", "4c", 0, 0.4213, 0.25], ["Ga", "4c", 0, 0.0378, 0.25]], "relaxed_in": "r²SCAN", "starting_structure": "a calculated one from the Alexandria database"}, "ground_state": {"method": "r²SCAN", "program": "our DFT code", "energy_above_hull_meV_per_atom": 64, "magnetic_order": "ferromagnetic"}, "notes_on_the_results": {"notes": ["A run for this analysis departs from the ground state's: a moment differs by 0.57 μB. So one of the two isn't converged, or they are in different states. For that reason its figures, which follow, don't count as the crystal's values. Filled states per atom, of the shells that this analysis covers, with their centre, and in brackets their mean energies around the 10% and the 90% mark: La 5d, 2.3 electrons at −1.17 eV (−4.82 to −0.16); La 4f, 0.1 electrons at −0.85 eV (−3.47 to −0.14); Ga 4s, 1.1 electrons at −5.82 eV (−7.53 to −2.80); Ga 4p, 2.3 electrons at −1.51 eV (−4.98 to −0.33). Energies are from the Fermi level, and states are counted down to −12 eV, or −17 for La 5d, Ga 4s and Ga 4p. A shell may have gaps between its marks, and a little weight in a distant band can pull either one far out. The d shell of La is wide enough to take in part of its neighbours' states, so its count can be too high. The f shell of La is empty in the free atom, so what is counted in it is mixed in from other states, and depends much on the projection.", "A run for this analysis departs from the ground state's: a moment differs by 0.57 μB. So one of the two isn't converged, or they are in different states. For that reason its figures, which follow, don't count as the crystal's values. States at the Fermi level, per eV and per atom of each element: Ca 3d 0.422, La 5d 0.618, La 4f 0.040, Ga 4s 0.010 and Ga 4p 0.228. So the states there are 27% Ca 3d, 40% La 5d, 3% La 4f, 1% Ga 4s, 15% Ga 4p and 16% in other orbitals. The d shells of Ca and La are wide enough to take in part of their neighbours' states, so their shares can be too high. All the states, of both spins, per eV and atom: 0.521 at the Fermi level. Below it they average 1.057 over 0.3 eV and 0.927 over 1.5 eV, and above it 0.875 and 1.009. Averaged over about 0.1 eV, the curve that gives those means has 1.037 at its own Fermi level, so the figures at the Fermi level depend much on how the states are smeared and sampled. Within 1.5 eV of the Fermi level, and averaged over about 0.1 eV, that density is highest (1.56) at +1.35 eV. It is lowest (0.60) at +0.35 eV.", "The remaining notes are on the crystal's structure and ground state.", "The crystal lies 64 meV per atom above another structure of this formula, one from Alexandria in space group P6_3/mmc."]}, "run_times": {"this_property": ["Our DFT code, r²SCAN single point with density of states, 4 runs (6 atoms, 3,600-point k-mesh for the density of states, spin-polarised): from 1.8 min (8×8×8 k-mesh) to 4.8 min (1,872 k-points) on 16 vCPUs (Intel Xeon), summing to 12 min.", "Of these, the runs added for the analysis of the shells (methods run: r²SCAN) used 92 vCPU-minutes.", "Of these, the runs added for the analysis of the Fermi level (methods run: r²SCAN) used 1.8 vCPU-hours.", "A calculation may also rest on runs that weren't added for it."]}}